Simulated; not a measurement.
{"step": "Co(CH2CHCH2)(CO)3* → Co(CO)3* + CH2CHCH2*", "covered_by": "I*, 8 in the cell, or 5.1 a nm²", "face": "CoSi(100)", "about": "Part of a network of reactions for the thermal atomic layer deposition of CoSi on itself. The slab was cut from the crystal at rev-vdW-DF2's lattice (a = 4.419 Å), and is 7.5 Å thick, with its lowest 50% of atoms held and Co and Si outermost. In rev-vdW-DF2 it had the lowest surface energy, by only 1 to 3%, of 29 endings of 6 low-index faces that aren't polar, each in its smallest cell, at chemical potentials midway between those of the film's equilibria with its two neighbouring solids. In rev-vdW-DF2's tests of this slab with Cl, CO and an adatom, a finer k-mesh than the energies' moved an energy of adsorption by up to 0.008 eV (0.5%), a wider cell (where the site was the same) by 0.005 eV (0.3%), and more held layers by 0.01 eV (0.7%), where the percentages are of those energies' mean size. The clean slab has no moment in rev-vdW-DF2, but r²SCAN+rVV10 has a magnetic state that is 20 meV an atom lower, which isn't used.", "method": "Plane-wave PAW DFT in our DFT code. rev-vdW-DF2 made the structures and vibrations, from starts that learned potentials proposed, and r²SCAN+rVV10, optB88-vdW and RPBE are single points on those structures. optB88-vdW is close kin to rev-vdW-DF2, so their agreement shows little. RPBE has no dispersion, so it binds large fragments too weakly, to the slab and to each other. A star marks what is adsorbed. Energies are electronic, with no zero-point energy unless they say so. PET-MAD ran with D3 dispersion. The slab is Co64Si64, with its lowest 64 atoms held, in a cell of 1.56 nm² by 25 Å, with a dipole correction. Its k-mesh is 2×2 shifted for structures and 2×2 shifted for energies, which are extrapolated from a Gaussian smearing of 0.2 eV. Each energy had a search for lower electronic states. rev-vdW-DF2's also tested for a magnet, and the other methods have spin only where it found one. In a bond or a structure the slab's atoms are marked (s) and the layer's (l), and z is from the slab's highest atom under the layer alone. Atoms count as bonded within 1.22 times the sum of their covalent radii plus 0.1 Å, and hollows of different stacking aren't told apart. Wavenumbers are with the slab held still, so by the reduced mass the stretch of a bond to one of its atoms is too low, by up to about half where that atom is much the lighter. The layer is held still too, so the stretch of a heavy atom's bond to one of its light atoms can be several times too low. The layer's copies are spectators, and whatever the equation names is added to them. Every structure has that same count, which stay whole on the slab but are arranged anew, and its energy is taken against the layer alone, as its own search arranged it, which needn't be the lowest way. What is added can squeeze the spectators into the rest of a small cell, which can cost more than on a wide face at this coverage. Only a metal atom that is added, bare or in a complex, may bond to spectators, and not if one of its ligands is their like. Any other bond to one counts as another species, and so as another step. Whether such a layer would form, or last at a process's temperature, isn't tested here. Each reactant and product is at its lowest found, in a cell of its own with the whole layer. But Co(CH2CHCH2)(CO)3* was sought by landing the free molecule, so a lower form may lie behind a barrier. A path may pass through such a form, and the values still count from the given one.", "the_layer_alone_in_rev-vdW-DF2": {"copies_by_their_bonds": {"I to 1 Co and 1 Si": 8}}, "search": "The learned potential PET-MAD began 32 scans, tried tops in 80 further arrangements of the spectators, and refined the lowest. DFT tried 1 of its lowest paths, and a lower one may exist. Moves between sites, of the spectators too, are taken to be faster than the step.", "known_errors": ["Against 15 barriers of small molecules on Ru, Rh, Ir and NiAl, derived from measurements (three are those of functionals that match molecular beams, one of them RPBE), the mean absolute error was 0.41 eV (46% of the mean size) in rev-vdW-DF2, 0.50 (55%) in r²SCAN+rVV10, 0.35 (39%) in optB88-vdW and 0.16 (18%) in RPBE. On average rev-vdW-DF2 put the 7 from the gas 0.56 eV (77%) too low, the 5 splittings on the surface 0.29 eV (31%) too low and the 3 recombinations 0.28 eV (22%) too high. In rev-vdW-DF2, 29 differences between them of over 0.2 eV (0.87 on average) were 58% off, and 86% had the right sign. So rev-vdW-DF2 missed our pass mark (0.2 eV and 25%, with differences under 50% off and 85% right in sign). RPBE met it. Trends between faces are barely tested. No measured case had a halogen, a precursor or a large ligand, or was on Mo or a silicide.", "In all 26 whole reactions that were checked against tabulated enthalpies (of metal halides, carbonyls and RuO₄), all four methods put the way from the gaseous precursor to the film too far uphill, by a mean 1.6 to 1.9 eV a molecule (47% to 57% of the mean size). Their spread doesn't show this error, and how it's shared among the steps is unknown.", "That check is of clean faces. Among spectators only two values were checked, water's binding among O on Ru and CO's barrier to burning among O on Rh (with 0.44 of a layer, against the measured 0.5), and the mean absolute error was 0.18 eV (20% of the mean size) in rev-vdW-DF2, 0.33 (37%) in r²SCAN+rVV10, 0.18 (21%) in optB88-vdW and 0.27 (30%) in RPBE. These are too few for a pass.", "A lower arrangement may exist. A fragment that is no step's reactant has seldom had such a start.", "Of 161 random states and tops on covered faces, a search twice as long from another seed found one lower by over 0.1 eV for 29 (18%), by 1.12 eV at most, and only a higher one for 25. It found one for 1 of the 2 that had none.", "In 14 random cases with no spin in the narrower cells, VASP's r²SCAN+rVV10 gave the saddles' heights over their two ends within 0.008 eV of this program's on average (1.0% of their mean size), and 0.04 eV at worst."], "outcome": "The top is a saddle that was converged on DFT's forces, with a negative curvature along its mode. DFT relaxations from its two sides gave the structures before and after it. Those could stop at 0.05 eV/Å, so either may be a shelf and no true minimum.", "top_above_the_reactants_eV": {"covered": {"rev-vdW-DF2": 0.68, "r²SCAN+rVV10": 0.83, "optB88-vdW": 0.73, "RPBE": 2.79, "range": "2.11 eV, 168% of their mean size (0.15 eV without RPBE)"}, "clean": {"rev-vdW-DF2": 1.17, "r²SCAN+rVV10": 1.34, "optB88-vdW": 1.11, "RPBE": 1.1}}, "top_above_the_free_molecule_eV": {"covered": {"rev-vdW-DF2": 0.3, "r²SCAN+rVV10": 0.39, "optB88-vdW": 0.2, "RPBE": 2.98, "range": "2.78 eV, 287% of their mean size (0.19 eV without RPBE)", "signs": "agree"}, "clean": {"rev-vdW-DF2": -0.84, "r²SCAN+rVV10": -1.0, "optB88-vdW": -0.83, "RPBE": 0.93}}, "rise_of_the_top_from_the_clean_face_eV": {"rev-vdW-DF2": 1.14, "r²SCAN+rVV10": 1.39, "optB88-vdW": 1.03, "RPBE": 2.05, "range": "1.02 eV, 73% of their mean size (0.36 eV without RPBE)", "signs": "agree"}, "rates": {"about": "By transition-state theory, at kT/h over the highest in free energy of the top and the two sides, with no tunnelling, diffusion or count of equivalent paths. Where two fragments meet, a constant is per site, and is to be multiplied by both coverages. The adsorbate's atoms vibrate harmonically on a rigid slab, with imaginary modes and those under 50 cm⁻¹ raised to that, which understates the entropy of what is loosely bound. They leave out the layer's own vibrations and the entropy of its arrangements. The products apart have no energy here, so no rise to them is counted.", "°C": [200, 300, 400], "forward": {"rev-vdW-DF2_zero_point_change_to_the_top_eV": -0.03, "rev-vdW-DF2_prefactor_over_the_top_at_300_°C_per_s": "4.6e+10", "log10_rate_constant_per_s": {"rev-vdW-DF2": [3.7, 4.9, 5.8], "r²SCAN+rVV10": [2.1, 3.6, 4.6], "optB88-vdW": [3.2, 4.5, 5.4], "RPBE": [-18.8, -13.7, -10.1], "range": [22.5, 18.6, 15.9], "range_without_RPBE": [1.6, 1.3, 1.2]}}, "from_the_gas": {"about": "Of an ideal gas that is trapped at every collision, and then either leaves or takes this step, on 15 sites a nm². It assumes a free way to where the path begins, which may be a ready hole in the layer, so the real chance may be orders of magnitude lower.", "collisions_per_site_and_s_at_10_Pa": [6000.0, 5400.0, 5000.0], "log10_chance_per_collision_if_the_way_in_is_free": {"rev-vdW-DF2": [-10.0, -9.3, -8.8], "r²SCAN+rVV10": [-11.0, -10.1, -9.5], "optB88-vdW": [-9.0, -8.5, -8.1], "RPBE": [-38.6, -32.9, -28.9], "range": [29.6, 24.4, 20.8], "range_without_RPBE": [2.0, 1.6, 1.4]}}}, "in_rev-vdW-DF2": {"apart": {"Co(CH2CHCH2)(CO)3*": "it lies clear of the slab"}, "along_the_path": {"before": {"eV_against_the_top_on_the_structures_mesh": -0.44, "parting_Co1–C7_Å": 2.14, "bonded": "Co to 1 Co and 1 Si; C to 1 Si; C to 1 Co"}, "top": {"eV_against_the_top_on_the_structures_mesh": 0.0, "parting_Co1–C7_Å": 2.97, "bonded": "Co to 1 Co and 1 Si; C to 1 Si; C to 1 Co"}, "after": {"eV_against_the_top_on_the_structures_mesh": -0.6, "parting_Co1–C7_Å": 4.28, "bonded": "Co to 2 Co and 1 Si; C to 1 Si; C to 1 Co"}}, "at_the_top": {"bonds_to_the_slab_Å": {"Co1–Si(s)": [2.25], "Co1–Co(s)": [2.48], "C2–Si(s)": [1.97], "C10–Co(s)": [1.86]}, "own_bonds_Å": {"C2–C5": 1.47, "C5–C7": 1.35, "Co1–C10": 1.92, "C10–O11": 1.18, "Co1–C12": 1.75, "C12–O13": 1.16, "Co1–C14": 1.77, "C14–O15": 1.16}, "bader_charge_e": -0.96, "bader_charges_e": {"Co1": 0.37, "C2": -0.57, "C5": -0.03, "C7": -0.06, "C10": 0.7, "O11": -1.12, "C12": 0.89, "O13": -1.13, "C14": 0.92, "O15": -1.12}, "work_function_eV": {"the_layer_alone": 5.25, "with_it": 5.15}, "wavenumbers_cm-1": "98i 57 61 70 85 97 116 129 164 169 182 188 242 250 363 371 381 410 421 446 476 488 515 527 543 674 722 915 949 972 1041 1079 1201 1274 1359 1412 1571 1780 1954 1980 2936 3014 3054 3059 3150", "to_the_nearest_spectators_Å": ["H4–I(l) 2.61", "H6–I(l) 2.75", "H3–I(l) 2.82"], "structure_Å": "Co1 0.00 0.00 1.97; C2 -3.56 1.67 2.11; H3 -4.66 1.66 2.07; H4 -3.24 2.56 2.66; C5 -3.08 0.45 2.77; H6 -3.45 -0.51 2.40; C7 -2.26 0.46 3.85; H8 -2.04 -0.45 4.40; H9 -1.89 1.40 4.27; C10 -0.57 1.81 1.67; O11 -0.67 2.78 2.36; C12 -0.42 -1.52 2.75; O13 -0.74 -2.41 3.41; C14 1.37 0.48 2.98; O15 2.31 0.71 3.61; Si(s) -0.01 -1.10 0.01; Co(s) -0.88 1.15 -0.04; Si(s) -3.07 2.04 0.24; I(l) -3.83 5.08 2.31; I(l) -3.95 -3.21 2.26; I(l) -7.13 3.02 1.99"}}, "notes": ["Co(CH2CHCH2)(CO)3* is bound differently on the clean face (Co to 2 Co and 1 Si; C to 1 Co (×2); C to 1 Co and 1 Si; O to 1 Si), so the two faces' values are of unlike states.", "In RPBE the reactant lies above the free molecule at this structure, so barriers and rates from that state mean little there."], "doubts": ["The barrier to getting through the layer from the gas has no estimate here, and may be what limits this step.", "Some of these results are doubtful; see the notes after them."], "notes_on_the_results": {"doubts": ["Co(CH2CHCH2)(CO)3* on the clean face has a moment, but r²SCAN+rVV10 would make the whole slab a magnet. So that method ran without spin, and its energy includes rev-vdW-DF2's change with spin, of -0.00 eV.", "In rev-vdW-DF2 2 of 6 starts of Co(CH2CHCH2)(CO)3* on the clean face didn't stay as they were. The lowest of those became Co(CH2CHCH2)(CO)2* + CO*, 0.00 eV below the given state, which may be short-lived."]}, "run_times": ["a search for a fragment's layers with the learned potential PET-MAD (144 atoms): 2,284 s on 16 vCPUs (AMD EPYC).", "anneals by molecular dynamics, and relaxations with a learned potential, and not DFT (136 atoms): 52 s on one shared H100.", "relaxations with a learned potential, and not DFT (136 atoms): 1 s on one shared H100.", "rev-vdW-DF2 relaxation of a slab in our DFT code, 4 runs (136 atoms): 80 to 215 s each on 16 vCPUs (AMD EPYC, Intel Xeon).", "rev-vdW-DF2 single point on a slab in our DFT code, with a search for lower electronic states, 4 runs (136 to 151 atoms): 43 to 1,963 s each on 16 vCPUs (AMD EPYC, Intel Xeon).", "a search for a fragment's poses with the learned potential PET-MAD (143 atoms): 3,067 s on 16 vCPUs (AMD EPYC).", "a search for a step's saddles with the learned potential PET-MAD, 2 runs (143 to 151 atoms): 4,439 to 5,244 s each on 16 vCPUs (AMD EPYC).", "a search for a fragment's poses among spectators with the learned potential PET-MAD (151 atoms): 1,588 s on 16 vCPUs (Intel Xeon).", "rev-vdW-DF2 search for a saddle and its ends in our DFT code, with the learned potential PET-MAD choosing the steps (151 atoms): 925 s on 16 vCPUs (AMD EPYC).", "r²SCAN+rVV10 single point on a slab in our DFT code, with a search for lower electronic states, 2 runs (136 to 151 atoms): 247 to 486 s each on 16 vCPUs (AMD EPYC, Intel Xeon).", "optB88-vdW single point on a slab in our DFT code, with a search for lower electronic states, 2 runs (136 to 151 atoms): 70 to 74 s each on 16 vCPUs (Intel Xeon).", "RPBE single point on a slab in our DFT code, with a search for lower electronic states, 2 runs (136 to 151 atoms): 62 s each on 16 vCPUs (Intel Xeon).", "rev-vdW-DF2 force constants of an adsorbate by finite differences in our DFT code, 3 runs (151 atoms): 937 to 2,136 s each on 16 vCPUs (AMD EPYC, Intel Xeon)."]}